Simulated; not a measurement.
{"subject": "A step of wet etching: the Si–Si bond of Si(SiH₃)F₂–SiH₃, attacked in water by HO₂⁻, as an oxidant, with 2 further water molecules", "context": "The cluster is a free molecule that stands for one site of silicon, with no lattice to hold it. The etchant is met in the SC-1 clean. Clusters and etchants are crossed systematically, so this needn't be a workable etch, and one step's rate isn't a film's etch rate.", "cluster_smiles": "F[Si:1](F)([SiH3])[SiH3:2]", "etchant_smiles": "[O-:3][OH:4]", "numbered_atoms": "1 is the centre, 2 leaves it, and 3 or an atom like it attacks, and parts from 4. Protons on N, O, S and halogens are free to move, so the names are of the starting forms.", "total_charge": -1, "method": {"search": "A learned potential (OrbMol-v2), with a correction for the solvent that we fitted to DFT, searched at random for the complexes, intermediates and saddles, with protons passing directly or by way of the other molecules. It kept only paths on which the named etchant breaks the named bond, though a water may bind the centre too, and which leave the cluster's other bonds whole. So an attack by another of the molecules, on another bond or on a capping group may be faster. Most of that search ran on a quicker network that we taught to copy the potential, which then refined the lowest. All structures are closed shells, so no path by way of radicals, or of the solid's own electrons and holes, was searched.", "structures_and_vibrations": "B3LYP-D4 in PySCF, in a C-PCM continuum of water with SMD's radii (but at least 2 Å for metals), then converged the lowest candidates, followed each saddle downhill to both its ends by relaxations in short steps, and gave the vibrations, by differences of its forces. Its basis is def2-SVP on H to F, and def2-TZVP on heavier atoms without the main groups' f functions, with diffuse functions on N, chalcogens and halogens. Every structure, vibration and energy here is from DFT or beyond. ", "energies": "Final energies are single points by PySCF, in the def2-TZVPD basis with density fitting, in SMD's continuum of water at 25 °C, with SMD18's radii for Br and I and at least 2 Å for each metal. Elements past Kr have def2's scalar-relativistic core potentials, and there is no other relativity, no spin–orbit coupling and no counterpoise correction. The second continuum is C-PCM, with 1.2 times the van der Waals radii (1.32 Å for H, and at least 2.4 Å for metals) and no surface tensions. The values in a vacuum are on the same structures. There most ions with two or more negative charges don't bind their last electrons, which only the basis holds in. CCSD(T) is a composite estimate of its basis limit in a vacuum, with ωB97M-V's solvation energy added: Hartree–Fock in quadruple zeta, MP2's correlation extrapolated from triple and quadruple zeta (both by PySCF), and Psi4's DLPNO-CCSD(T) less its local MP2 in triple zeta, with its normal cut-offs, but for a tight one on pairs and looser ones on triples. The bases are jun-cc-pV(n+d)Z for H, B to F and Al to Cl, cc-pwCVnZ for the d block, and aug-cc-pwCVnZ less its highest diffuse shell for the heavier p block, with core potentials from Cu on. The d block's outer cores and the heavier p block's d shells are correlated, and other cores are frozen. On 14 small reactions of ours, the local approximation was 0.014 eV (0.6% of their mean size) from canonical CCSD(T) on average, and at most 0.04 eV (3%), and bound every complex a little too weakly.", "charges_and_bond_orders": "Charges, Wiberg's bond orders (both in intrinsic atomic orbitals) and frontier levels are ωB97M-V's in SMD. Atoms are numbered by their lines in that point's own structure, and angles are in degrees.", "free_energies": "A free energy adds to each method's energy the zero-point and thermal terms of a rigid rotor and harmonic oscillator, with Grimme's free-rotor entropy for soft modes, at 1 mol/L. Each state is the lowest arrangement that was found for it, with no symmetry number or entropy of conformers, so values are for one bond. Changes of conformer and of hydrogen bonds, the moves of protons away from an intermediate's centre or within the reactants' and products' complexes, and a metal's uptake of water are all taken to be fast.", "barriers_and_rates": "The barrier is the largest rise in free energy along the path, from the separate reactants, their complex, or any intermediate that is reached before that rise's top. B3LYP-D4, with estimated thermal terms, judges which minima off the path are so reached. But where such a minimum seemed deep enough to raise the barrier, and its way in lay within about 30 kJ/mol of that top, ωB97M-V at 25 °C settles it for all methods. Every method's barrier is along the path that is lowest by ωB97M-V, which needn't be its own lowest. Rates are Eyring's, with no tunnelling or recrossing. The continuum is that of pure water at 25 °C at every temperature, which is a rough stand-in for a hot or concentrated bath, and its own entropy is counted in the energy. Bringing molecules together costs a gas's entropy here, so a barrier from the separate reactants probably grows too fast with temperature, by roughly 15 kJ/mol in 100 K, and these rates give no reliable activation energy. One sort of minimum off the path doesn't count towards the barrier: one with another of the molecules on its centre, if breaking the named bond from there was found to be clearly easier than returning to the path."}, "known_errors": "These calculations missed their check against measurements, in every method. On 31 measured rates of molecules in water, ωB97M-V's barriers are 13 kJ/mol (17%) off on average, which is over a hundredfold in rate. It orders 49 of 53 clearly different pairs of molecules' rates rightly, but its differences are about as far off as the measured ones are large. Against 19 etch rates of Si, Ge and their compounds, each taken as one site's barrier, it's 27 kJ/mol (30%) off, and orders only 16 of 21 clear pairs rightly, so it doesn't predict selectivities. Its 22 activation energies are 30 kJ/mol (51%) too low on average. No molecule tested an oxidation, fluoride's attack on Si, or any bond of Si or Ge but Si–O, and nothing tested HfO₂, ZrO₂, a low-k film or any III–V compound but AlN. For Si–Si and Si–H bonds, ωB97M-V's barriers are 4 kJ/mol (5%) off on average against five etch rates of silicon, in baths with no oxidant. In our oxidations by peroxides, ωB97M-V is on average 14 kJ/mol (about 12% of the barrier) above CCSD(T) at 100 highest saddles whose O–O is over 1.7 Å, by up to 49, but on average level with it at 292 shorter ones. So a barrier with a long O–O is probably too high, and its choice between two mechanisms with unlike O–O lengths is unreliable. The products' complex is the lowest oxidised form that was found, which may lie further steps beyond the last saddle. In our own tests, three new searches in place of the one, with an earlier and less thorough way of following them up, moved 102 barriers by 4 kJ/mol (6%) on average, 13 of them by over 10, and by at most 26. Converging and vibrating the structures again in a triple-zeta basis on every atom moved 21 smaller cases' barriers by 1.2 kJ/mol (1.4%) on average, and by at most 4. The forces leave out the grid's response. Adding it, on a finer grid, moved 34 structures' free energies by 0.3 kJ/mol on average (0.4% of a typical barrier), and by at most 3.", "separate_reactants": {"about": "The zero of every level is the cluster alone at 1 mol/L, and the etchant together with its waters at 1 mol/L, each in the continuum.", "cluster": {"centre": "Si2", "centre's_charge": 1.17, "centre's_neighbours": [{"atoms": "Si2–Si5", "group": "SiH₃, which leaves", "length_ang": 2.356, "bond_order": 0.94, "charge": 0.35}, {"atoms": "Si2–F1", "group": "F", "length_ang": 1.63, "bond_order": 0.62, "charge": -0.58, "hydrogen_bonds_accepted": 0, "angle_from_the_leaving_atom": 108}, {"atoms": "Si2–F3", "group": "F", "length_ang": 1.63, "bond_order": 0.62, "charge": -0.58, "hydrogen_bonds_accepted": 0, "angle_from_the_leaving_atom": 108}, {"atoms": "Si2–Si4", "group": "SiH₃", "length_ang": 2.356, "bond_order": 0.94, "charge": 0.35, "angle_from_the_leaving_atom": 120}], "highest_filled_eV": -9.652, "lowest_empty_eV": 0.825}, "etchant_with_its_waters": {"molecules": "HO₂⁻ + 2 H₂O", "highest_filled_eV": -8.698}}, "mechanism": "oxidation in several steps", "lowest_path_found": [{"point": "the reactants' complex", "molecules": "Si₃H₆F₂ + HO₂⁻ + 2 H₂O", "free_energy_at_25_C_kJ_per_mol": {"ωB97M-V": 21.6, "PBE0-D3(BJ)": 27.2, "r²SCAN-D4": 23.3, "LC-ωPBE-D3(BJ)": 26.6, "CCSD(T)": 28.5, "ωB97M-V in C-PCM": 21.9}, "energy_without_thermal_terms_by_ωB97M-V_kJ_per_mol": -35.6, "centre": "Si2", "centre's_charge": 1.15, "centre's_neighbours": [{"atoms": "Si2–Si5", "group": "SiH₃, which leaves", "length_ang": 2.351, "bond_order": 0.94, "charge": 0.36}, {"atoms": "Si2–F1", "group": "F", "length_ang": 1.632, "bond_order": 0.61, "charge": -0.58, "hydrogen_bonds_accepted": 0, "angle_from_the_leaving_atom": 110}, {"atoms": "Si2–F3", "group": "F", "length_ang": 1.646, "bond_order": 0.59, "charge": -0.6, "hydrogen_bonds_accepted": 0, "angle_from_the_leaving_atom": 106}, {"atoms": "Si2–Si4", "group": "SiH₃", "length_ang": 2.35, "bond_order": 0.94, "charge": 0.35, "angle_from_the_leaving_atom": 122}]}, {"point": "saddle 1", "what": "Between the two ends of its descents, Si2–O7 forms.", "unstable_mode_per_cm": "62i", "that_mode_mostly_changes": ["Si2–O7"], "free_energy_at_25_C_kJ_per_mol": {"ωB97M-V": 20.8, "PBE0-D3(BJ)": 26.4, "r²SCAN-D4": 18.1, "LC-ωPBE-D3(BJ)": 28.3, "CCSD(T)": 26.3, "ωB97M-V in C-PCM": 16.5}, "energy_without_thermal_terms_by_ωB97M-V_kJ_per_mol": -34.2, "note": "By ωB97M-V, with the thermal terms, it lies under a neighbouring minimum, and so is no barrier from that side.", "centre": "Si2", "centre's_charge": 1.18, "centre's_neighbours": [{"atoms": "Si2–Si5", "group": "SiH₃, which leaves", "length_ang": 2.369, "bond_order": 0.9, "charge": 0.3}, {"atoms": "Si2–F1", "group": "F", "length_ang": 1.63, "bond_order": 0.61, "charge": -0.58, "hydrogen_bonds_accepted": 0, "angle_from_the_leaving_atom": 102}, {"atoms": "Si2–F3", "group": "F", "length_ang": 1.633, "bond_order": 0.61, "charge": -0.58, "hydrogen_bonds_accepted": 0, "angle_from_the_leaving_atom": 102}, {"atoms": "Si2–Si4", "group": "SiH₃", "length_ang": 2.336, "bond_order": 0.93, "charge": 0.37, "angle_from_the_leaving_atom": 113}, {"atoms": "Si2–O7", "group": "O(O)", "length_ang": 2.53, "bond_order": 0.13, "charge": -0.54, "hydrogen_bonds_accepted": 2, "angle_from_the_leaving_atom": 178}]}, {"point": "intermediate 1", "what": "an adduct", "molecules": "Si₃H₇O₂F₂⁻ + 2 H₂O", "free_energy_at_25_C_kJ_per_mol": {"ωB97M-V": -44.7, "PBE0-D3(BJ)": -36.4, "r²SCAN-D4": -46.4, "LC-ωPBE-D3(BJ)": -36.1, "CCSD(T)": -38.4, "ωB97M-V in C-PCM": -55.3}, "energy_without_thermal_terms_by_ωB97M-V_kJ_per_mol": -115.3, "centre": "Si2", "centre's_charge": 1.19, "centre's_neighbours": [{"atoms": "Si2–Si5", "group": "SiH₃, which leaves", "length_ang": 2.359, "bond_order": 0.91, "charge": 0.3}, {"atoms": "Si2–F1", "group": "F", "length_ang": 1.668, "bond_order": 0.57, "charge": -0.61, "hydrogen_bonds_accepted": 0, "angle_from_the_leaving_atom": 114}, {"atoms": "Si2–F3", "group": "F", "length_ang": 1.753, "bond_order": 0.44, "charge": -0.66, "hydrogen_bonds_accepted": 0, "angle_from_the_leaving_atom": 91}, {"atoms": "Si2–Si4", "group": "SiH₃", "length_ang": 2.368, "bond_order": 0.88, "charge": 0.29, "angle_from_the_leaving_atom": 126}, {"atoms": "Si2–O7", "group": "O(O)", "length_ang": 1.808, "bond_order": 0.52, "charge": -0.56, "hydrogen_bonds_accepted": 1, "angle_from_the_leaving_atom": 94}]}, {"point": "saddle 2", "what": "Between the two ends of its descents, Si5–O6 forms, Si2–Si5 breaks, O6–O7 breaks and H19 moves from O9 to O7.", "unstable_mode_per_cm": "377i", "that_mode_mostly_changes": ["O6–O7", "Si5–O6"], "free_energy_at_25_C_kJ_per_mol": {"ωB97M-V": -17.0, "PBE0-D3(BJ)": -23.1, "r²SCAN-D4": -52.8, "LC-ωPBE-D3(BJ)": 4.6, "CCSD(T)": -22.5, "ωB97M-V in C-PCM": -25.2}, "energy_without_thermal_terms_by_ωB97M-V_kJ_per_mol": -83.0, "centre": "Si2", "centre's_charge": 1.3, "centre's_neighbours": [{"atoms": "Si2–Si5", "group": "SiH₃, which leaves", "length_ang": 2.466, "bond_order": 0.68, "charge": 0.27}, {"atoms": "Si2–F1", "group": "F", "length_ang": 1.66, "bond_order": 0.56, "charge": -0.61, "hydrogen_bonds_accepted": 0, "angle_from_the_leaving_atom": 92}, {"atoms": "Si2–F3", "group": "F", "length_ang": 1.716, "bond_order": 0.47, "charge": -0.61, "hydrogen_bonds_accepted": 1, "angle_from_the_leaving_atom": 165}, {"atoms": "Si2–Si4", "group": "SiH₃", "length_ang": 2.359, "bond_order": 0.88, "charge": 0.27, "angle_from_the_leaving_atom": 97}, {"atoms": "Si2–O6", "group": "O(O)", "length_ang": 1.697, "bond_order": 0.7, "charge": -0.58, "hydrogen_bonds_accepted": 0, "angle_from_the_leaving_atom": 73}], "other_changing_bonds": [{"atoms": "Si5–O6", "length_ang": 2.555, "bond_order": 0.14}, {"atoms": "O6–O7", "length_ang": 1.611, "bond_order": 0.81}]}, {"point": "the products' complex", "molecules": "Si₃H₇O₂F₂⁻ + 2 H₂O", "free_energy_at_25_C_kJ_per_mol": {"ωB97M-V": -595.7, "PBE0-D3(BJ)": -561.6, "r²SCAN-D4": -581.0, "LC-ωPBE-D3(BJ)": -580.1, "CCSD(T)": -598.3, "ωB97M-V in C-PCM": -607.9}, "energy_without_thermal_terms_by_ωB97M-V_kJ_per_mol": -674.1, "centre": "Si2", "centre's_charge": 1.59, "centre's_neighbours": [{"atoms": "Si2–Si5", "group": "SiH₃(O), which leaves", "length_ang": 3.043, "bond_order": 0, "charge": 1.02}, {"atoms": "Si2–F1", "group": "F", "length_ang": 1.772, "bond_order": 0.43, "charge": -0.66, "hydrogen_bonds_accepted": 0}, {"atoms": "Si2–F3", "group": "F", "length_ang": 1.714, "bond_order": 0.48, "charge": -0.66, "hydrogen_bonds_accepted": 0}, {"atoms": "Si2–Si4", "group": "SiH₃", "length_ang": 2.349, "bond_order": 0.88, "charge": 0.28}, {"atoms": "Si2–O6", "group": "O(Si)", "length_ang": 1.687, "bond_order": 0.65, "charge": -1.0, "hydrogen_bonds_accepted": 1}, {"atoms": "Si2–O8", "group": "OH", "length_ang": 1.69, "bond_order": 0.69, "charge": -0.88, "hydrogen_bonds_accepted": 1}]}], "barrier": {"at_25_C_kJ_per_mol": {"ωB97M-V": 27.7, "PBE0-D3(BJ)": 27.2, "r²SCAN-D4": 23.3, "LC-ωPBE-D3(BJ)": 40.6, "CCSD(T)": 28.5, "ωB97M-V in C-PCM": 30.1}, "range_over_the_methods_kJ_per_mol": 17.3, "that_range_as_percent_of_ωB97M-V's_barrier": 63, "by_ωB97M-V_it_runs": "from intermediate 1 to saddle 2", "its_parts_by_ωB97M-V_kJ_per_mol": {"energy_in_a_vacuum": 14.4, "the_continuum": 17.9, "zero_point_energy": -5.3, "thermal_enthalpy": -0.4, "minus_T_times_entropy": 1.0}, "the_same_rise_by_the_structures'_B3LYP-D4_kJ_per_mol": 16.3}, "rates": [{"celsius": 25, "barrier_by_ωB97M-V_kJ_per_mol": 27.7, "log10_of_the_rate_per_second_with_1_mol_per_L_of_etchant": {"ωB97M-V": 7.9, "PBE0-D3(BJ)": 8.0, "r²SCAN-D4": 8.7, "LC-ωPBE-D3(BJ)": 5.7, "CCSD(T)": 7.8, "ωB97M-V in C-PCM": 7.5}}, {"celsius": 80, "barrier_by_ωB97M-V_kJ_per_mol": 30.5, "log10_of_the_rate_per_second_with_1_mol_per_L_of_etchant": {"ωB97M-V": 8.4, "PBE0-D3(BJ)": 7.5, "r²SCAN-D4": 8.1, "LC-ωPBE-D3(BJ)": 6.8, "CCSD(T)": 7.3, "ωB97M-V in C-PCM": 8.3}}], "another_path": {"mechanism": "oxidation in several steps", "points": ["the reactants' complex", {"point": "held point 1", "what": "No lower saddle was found for this part, in which Si5–O6 forms. In its place this is the structure relaxed with Si5–O6 held apart, from which DFT falls to the bonded side when it's let go.", "force_left_on_that_bond_eV_per_ang": 0.09, "free_energy_at_25_C_kJ_per_mol": {"ωB97M-V": 34.6, "PBE0-D3(BJ)": 36.8, "r²SCAN-D4": 32.2, "LC-ωPBE-D3(BJ)": 38.4, "CCSD(T)": 36.4, "ωB97M-V in C-PCM": 35.6}, "energy_without_thermal_terms_by_ωB97M-V_kJ_per_mol": -19.7, "centre": "Si2", "centre's_charge": 1.16, "centre's_neighbours": [{"atoms": "Si2–Si5", "group": "SiH₃, which leaves", "length_ang": 2.357, "bond_order": 0.94, "charge": 0.36}, {"atoms": "Si2–F1", "group": "F", "length_ang": 1.634, "bond_order": 0.61, "charge": -0.57, "hydrogen_bonds_accepted": 1, "angle_from_the_leaving_atom": 111}, {"atoms": "Si2–F3", "group": "F", "length_ang": 1.626, "bond_order": 0.63, "charge": -0.58, "hydrogen_bonds_accepted": 0, "angle_from_the_leaving_atom": 110}, {"atoms": "Si2–Si4", "group": "SiH₃", "length_ang": 2.358, "bond_order": 0.93, "charge": 0.35, "angle_from_the_leaving_atom": 117}], "other_changing_bonds": [{"atoms": "Si5–O6", "length_ang": 3.367, "bond_order": 0}]}, {"point": "intermediate 2", "what": "an intermediate with the bond whole", "molecules": "Si₃H₇O₂F₂⁻ + 2 H₂O", "free_energy_at_25_C_kJ_per_mol": {"ωB97M-V": 10.8, "PBE0-D3(BJ)": 18.5, "r²SCAN-D4": 11.7, "LC-ωPBE-D3(BJ)": 21.9, "CCSD(T)": 20.0, "ωB97M-V in C-PCM": -1.8}, "energy_without_thermal_terms_by_ωB97M-V_kJ_per_mol": -63.6, "centre": "Si2", "centre's_charge": 1.1, "centre's_neighbours": [{"atoms": "Si2–Si5", "group": "SiH₃(O), which leaves", "length_ang": 2.372, "bond_order": 0.88, "charge": 0.48}, {"atoms": "Si2–F1", "group": "F", "length_ang": 1.658, "bond_order": 0.57, "charge": -0.61, "hydrogen_bonds_accepted": 0, "angle_from_the_leaving_atom": 107}, {"atoms": "Si2–F3", "group": "F", "length_ang": 1.649, "bond_order": 0.6, "charge": -0.6, "hydrogen_bonds_accepted": 0, "angle_from_the_leaving_atom": 113}, {"atoms": "Si2–Si4", "group": "SiH₃", "length_ang": 2.36, "bond_order": 0.93, "charge": 0.33, "angle_from_the_leaving_atom": 124}]}, {"point": "saddle 3", "what": "Between the two ends of its descents, Si2–O6 forms and Si5–O6 breaks.", "unstable_mode_per_cm": "106i", "that_mode_mostly_changes": ["Si2–O6", "Si5–O6"], "free_energy_at_25_C_kJ_per_mol": {"ωB97M-V": 19.5, "PBE0-D3(BJ)": 26.9, "r²SCAN-D4": 19.5, "LC-ωPBE-D3(BJ)": 29.8, "CCSD(T)": 28.5, "ωB97M-V in C-PCM": 9.9}, "energy_without_thermal_terms_by_ωB97M-V_kJ_per_mol": -51.4, "centre": "Si2", "centre's_charge": 1.12, "centre's_neighbours": [{"atoms": "Si2–Si5", "group": "SiH₃(O), which leaves", "length_ang": 2.326, "bond_order": 0.92, "charge": 0.45}, {"atoms": "Si2–F1", "group": "F", "length_ang": 1.646, "bond_order": 0.6, "charge": -0.59, "hydrogen_bonds_accepted": 0, "angle_from_the_leaving_atom": 109}, {"atoms": "Si2–F3", "group": "F", "length_ang": 1.652, "bond_order": 0.58, "charge": -0.6, "hydrogen_bonds_accepted": 0, "angle_from_the_leaving_atom": 113}, {"atoms": "Si2–Si4", "group": "SiH₃", "length_ang": 2.359, "bond_order": 0.94, "charge": 0.34, "angle_from_the_leaving_atom": 123}, {"atoms": "Si2–O6", "group": "O(O)(Si)", "length_ang": 2.677, "bond_order": 0.11, "charge": -0.59, "hydrogen_bonds_accepted": 1, "angle_from_the_leaving_atom": 50}], "other_changing_bonds": [{"atoms": "Si5–O6", "length_ang": 2.125, "bond_order": 0.22}]}, "intermediate 1", "saddle 2", "the products' complex"], "barrier_at_25_C_kJ_per_mol": {"ωB97M-V": 34.6, "PBE0-D3(BJ)": 36.8, "r²SCAN-D4": 32.2, "LC-ωPBE-D3(BJ)": 40.6, "CCSD(T)": 36.4, "ωB97M-V in C-PCM": 35.6}}, "other_minima": [{"point": "intermediate 3", "what": "an adduct", "molecules": "Si₃H₇O₂F₂⁻ + 2 H₂O", "free_energy_at_25_C_kJ_per_mol": {"ωB97M-V": 15.6, "PBE0-D3(BJ)": 24.6, "r²SCAN-D4": 16.3, "LC-ωPBE-D3(BJ)": 23.4, "CCSD(T)": 25.1, "ωB97M-V in C-PCM": 8.1}, "energy_without_thermal_terms_by_ωB97M-V_kJ_per_mol": -56.9, "centre": "Si2", "centre's_charge": 1.16, "centre's_neighbours": [{"atoms": "Si2–Si5", "group": "SiH₃, which leaves", "length_ang": 2.35, "bond_order": 0.92, "charge": 0.33}, {"atoms": "Si2–F1", "group": "F", "length_ang": 1.658, "bond_order": 0.57, "charge": -0.6, "hydrogen_bonds_accepted": 0, "angle_from_the_leaving_atom": 118}, {"atoms": "Si2–F3", "group": "F", "length_ang": 1.716, "bond_order": 0.49, "charge": -0.65, "hydrogen_bonds_accepted": 0, "angle_from_the_leaving_atom": 94}, {"atoms": "Si2–Si4", "group": "SiH₃", "length_ang": 2.347, "bond_order": 0.93, "charge": 0.33, "angle_from_the_leaving_atom": 124}, {"atoms": "Si2–O6", "group": "OH(O)", "length_ang": 1.993, "bond_order": 0.34, "charge": -0.42, "hydrogen_bonds_accepted": 0, "angle_from_the_leaving_atom": 89}]}, {"point": "intermediate 4", "what": "an adduct", "molecules": "Si₃H₇OF₂⁻ + H₂O₂ + H₂O", "free_energy_at_25_C_kJ_per_mol": {"ωB97M-V": -48.9, "PBE0-D3(BJ)": -42.1, "r²SCAN-D4": -45.3, "LC-ωPBE-D3(BJ)": -45.1, "CCSD(T)": -40.2, "ωB97M-V in C-PCM": -58.5}, "energy_without_thermal_terms_by_ωB97M-V_kJ_per_mol": -122.1, "centre": "Si2", "centre's_charge": 1.19, "centre's_neighbours": [{"atoms": "Si2–Si5", "group": "SiH₃, which leaves", "length_ang": 2.358, "bond_order": 0.91, "charge": 0.29}, {"atoms": "Si2–F1", "group": "F", "length_ang": 1.765, "bond_order": 0.44, "charge": -0.67, "hydrogen_bonds_accepted": 0, "angle_from_the_leaving_atom": 88}, {"atoms": "Si2–F3", "group": "F", "length_ang": 1.791, "bond_order": 0.41, "charge": -0.64, "hydrogen_bonds_accepted": 1, "angle_from_the_leaving_atom": 93}, {"atoms": "Si2–Si4", "group": "SiH₃", "length_ang": 2.357, "bond_order": 0.91, "charge": 0.31, "angle_from_the_leaving_atom": 123}, {"atoms": "Si2–O8", "group": "OH", "length_ang": 1.704, "bond_order": 0.67, "charge": -0.86, "hydrogen_bonds_accepted": 1, "angle_from_the_leaving_atom": 119}]}], "ways_into_side_wells": [{"from": "the reactants' complex", "to": "intermediate 4", "point": "saddle 4", "what": "Between the two ends of its descents, Si2–O8 forms, H18 moves from O8 to O9 and H19 moves from O9 to O6.", "unstable_mode_per_cm": "297i", "that_mode_mostly_changes": ["O6–H19", "O9–H19"], "free_energy_at_25_C_kJ_per_mol": {"ωB97M-V": 30.6, "PBE0-D3(BJ)": 34.1, "r²SCAN-D4": 26.1, "LC-ωPBE-D3(BJ)": 32.5, "CCSD(T)": 44.8, "ωB97M-V in C-PCM": 25.8}, "energy_without_thermal_terms_by_ωB97M-V_kJ_per_mol": -28.8, "centre": "Si2", "centre's_charge": 1.16, "centre's_neighbours": [{"atoms": "Si2–Si5", "group": "SiH₃, which leaves", "length_ang": 2.345, "bond_order": 0.93, "charge": 0.35}, {"atoms": "Si2–F1", "group": "F", "length_ang": 1.711, "bond_order": 0.5, "charge": -0.64, "hydrogen_bonds_accepted": 0, "angle_from_the_leaving_atom": 94}, {"atoms": "Si2–F3", "group": "F", "length_ang": 1.654, "bond_order": 0.58, "charge": -0.6, "hydrogen_bonds_accepted": 0, "angle_from_the_leaving_atom": 115}, {"atoms": "Si2–Si4", "group": "SiH₃", "length_ang": 2.346, "bond_order": 0.93, "charge": 0.33, "angle_from_the_leaving_atom": 131}, {"atoms": "Si2–O8", "group": "OH₂", "length_ang": 2.079, "bond_order": 0.3, "charge": -0.76, "hydrogen_bonds_accepted": 0, "angle_from_the_leaving_atom": 85}], "other_changing_bonds": [{"atoms": "O6–H19", "length_ang": 1.302, "bond_order": 0.35}, {"atoms": "O8–H18", "length_ang": 1.053, "bond_order": 0.61}, {"atoms": "O9–H18", "length_ang": 1.459, "bond_order": 0.24}, {"atoms": "O9–H19", "length_ang": 1.136, "bond_order": 0.51}]}, {"from": "the reactants' complex", "to": "intermediate 3", "point": "held point 2", "what": "No lower saddle was found for this part, in which Si2–O7 forms. In its place this is the structure relaxed with Si2–O6 held apart, from which DFT falls to this part's other end when it's let go. But that descent doesn't close the held bond, and stops with those atoms still 2.84 Å apart.", "force_left_on_that_bond_eV_per_ang": 0.03, "free_energy_at_25_C_kJ_per_mol": {"ωB97M-V": 22.1, "PBE0-D3(BJ)": 28.2, "r²SCAN-D4": 23.7, "LC-ωPBE-D3(BJ)": 26.6, "CCSD(T)": 27.7, "ωB97M-V in C-PCM": 20.5}, "energy_without_thermal_terms_by_ωB97M-V_kJ_per_mol": -33.6, "centre": "Si2", "centre's_charge": 1.16, "centre's_neighbours": [{"atoms": "Si2–Si5", "group": "SiH₃, which leaves", "length_ang": 2.348, "bond_order": 0.94, "charge": 0.35}, {"atoms": "Si2–F1", "group": "F", "length_ang": 1.634, "bond_order": 0.61, "charge": -0.59, "hydrogen_bonds_accepted": 0, "angle_from_the_leaving_atom": 110}, {"atoms": "Si2–F3", "group": "F", "length_ang": 1.647, "bond_order": 0.59, "charge": -0.6, "hydrogen_bonds_accepted": 0, "angle_from_the_leaving_atom": 106}, {"atoms": "Si2–Si4", "group": "SiH₃", "length_ang": 2.351, "bond_order": 0.94, "charge": 0.35, "angle_from_the_leaving_atom": 123}, {"atoms": "Si2–O6", "group": "O(O)", "length_ang": 3.769, "bond_order": 0, "charge": -0.62, "hydrogen_bonds_accepted": 2, "angle_from_the_leaving_atom": 69}], "other_imaginary_modes_counted_as_real_per_cm": ["42i"]}, {"from": "intermediate 2", "to": "intermediate 3", "point": "saddle 5", "what": "Between the two ends of its descents, Si2–O7 forms and Si5–O6 breaks.", "unstable_mode_per_cm": "51i", "that_mode_mostly_changes": ["Si5–O6"], "free_energy_at_25_C_kJ_per_mol": {"ωB97M-V": 19.2, "PBE0-D3(BJ)": 27.4, "r²SCAN-D4": 20.6, "LC-ωPBE-D3(BJ)": 27.9, "CCSD(T)": 30.2, "ωB97M-V in C-PCM": 9.9}, "energy_without_thermal_terms_by_ωB97M-V_kJ_per_mol": -56.0, "centre": "Si2", "centre's_charge": 1.14, "centre's_neighbours": [{"atoms": "Si2–Si5", "group": "SiH₃, which leaves", "length_ang": 2.355, "bond_order": 0.91, "charge": 0.36}, {"atoms": "Si2–F1", "group": "F", "length_ang": 1.695, "bond_order": 0.51, "charge": -0.64, "hydrogen_bonds_accepted": 0, "angle_from_the_leaving_atom": 99}, {"atoms": "Si2–F3", "group": "F", "length_ang": 1.657, "bond_order": 0.58, "charge": -0.6, "hydrogen_bonds_accepted": 0, "angle_from_the_leaving_atom": 119}, {"atoms": "Si2–Si4", "group": "SiH₃", "length_ang": 2.352, "bond_order": 0.93, "charge": 0.33, "angle_from_the_leaving_atom": 124}, {"atoms": "Si2–O7", "group": "OH(O)", "length_ang": 2.087, "bond_order": 0.29, "charge": -0.42, "hydrogen_bonds_accepted": 0, "angle_from_the_leaving_atom": 83}], "other_changing_bonds": [{"atoms": "Si5–O6", "length_ang": 2.478, "bond_order": 0.12}]}, {"from": "intermediate 2", "to": "intermediate 4", "point": "saddle 6", "what": "Between the two ends of its descents, Si2–O9 forms, Si5–O7 breaks and H20 moves from O9 to O7.", "unstable_mode_per_cm": "52i", "that_mode_mostly_changes": ["Si5–O7"], "free_energy_at_25_C_kJ_per_mol": {"ωB97M-V": 31.2, "PBE0-D3(BJ)": 38.2, "r²SCAN-D4": 30.5, "LC-ωPBE-D3(BJ)": 38.7, "CCSD(T)": 39.4, "ωB97M-V in C-PCM": 24.6}, "energy_without_thermal_terms_by_ωB97M-V_kJ_per_mol": -35.5, "centre": "Si2", "centre's_charge": 1.13, "centre's_neighbours": [{"atoms": "Si2–Si5", "group": "SiH₃, which leaves", "length_ang": 2.35, "bond_order": 0.94, "charge": 0.38}, {"atoms": "Si2–F1", "group": "F", "length_ang": 1.641, "bond_order": 0.6, "charge": -0.58, "hydrogen_bonds_accepted": 1, "angle_from_the_leaving_atom": 113}, {"atoms": "Si2–F3", "group": "F", "length_ang": 1.649, "bond_order": 0.59, "charge": -0.6, "hydrogen_bonds_accepted": 0, "angle_from_the_leaving_atom": 103}, {"atoms": "Si2–Si4", "group": "SiH₃", "length_ang": 2.351, "bond_order": 0.94, "charge": 0.36, "angle_from_the_leaving_atom": 123}, {"atoms": "Si2–O9", "group": "OH₂", "length_ang": 2.798, "bond_order": 0.08, "charge": -0.83, "hydrogen_bonds_accepted": 0, "angle_from_the_leaving_atom": 84}], "other_changing_bonds": [{"atoms": "Si5–O7", "length_ang": 2.585, "bond_order": 0.1}]}], "net_reaction": {"about": "That bond's reaction with the neutral reagent, between separate molecules in the continuum with no explicit water, each at 1 mol/L but for water, which is pure. The path's own products may differ from these, as by taking up water. Against eight measured equilibria, ωB97M-V's net reactions are 28 kJ/mol (109%) too favourable for the four in which HF replaces a borate's OH, and 6 (47%) off on average for the rest.", "smiles": "F[Si](F)([SiH3])[SiH3] + OO >> F[Si](F)([SiH3])O[SiH3] + O", "free_energy_at_25_C_kJ_per_mol": {"ωB97M-V": -549.8, "PBE0-D3(BJ)": -523.6, "r²SCAN-D4": -539.0, "LC-ωPBE-D3(BJ)": -538.9, "CCSD(T)": -560.7, "ωB97M-V in C-PCM": -552.3}, "energy_without_thermal_terms_by_ωB97M-V_kJ_per_mol": -565.6}, "other_saddles_or_held_points": {"about": "These are the structures' own B3LYP-D4 energies, with no thermal terms, above the reactants' complex. None is on the paths above.", "list": [{"between": ["intermediate 1", "a side reaction's product"], "is_a_saddle": true, "energy_kJ_per_mol": 4.7, "changing_bonds_ang": ["Si–O 2.54", "Si–O 2.71"]}, {"between": ["intermediate 3", "intermediate 1"], "is_a_saddle": true, "energy_kJ_per_mol": 15.0, "changing_bonds_ang": ["O–H 1.10", "O–H 1.07", "O–H 1.43", "O–H 1.35", "O–H 1.11", "O–H 1.36"]}]}, "starts_in_the_search": 8257, "series": ["Si–SiH₃, with F or SiH₃ on the centre, in which what changes is the number of SiH₃ groups on the centre", "Si(SiH₃)–SiH₃, with H or F on the centre, in which what changes is the number of F groups on the centre", "Si(SiH₃)–SiH₃, with OH or F on the centre, in which what changes is the number of F groups on the centre", "MF₂ with two M′H₃ groups, one of which leaves, in which what changes is the elements M and M′", "Si(SiH₃)F₂–SiH₃ with each etchant"], "structures_ang": {"the separate cluster": ["F 0.910 0.989 1.767", "Si 0.670 0.075 0.439", "F 2.112 -0.649 0.212", "Si 0.292 1.518 -1.384", "Si -0.909 -1.588 0.980", "H 1.452 2.432 -1.536", "H -0.944 2.298 -1.127", "H 0.124 0.700 -2.611", "H -2.196 -0.929 1.316", "H -0.420 -2.374 2.141", "H -1.090 -2.474 -0.197"], "the reactants' complex": ["F 0.773 -1.271 -0.865", "Si -0.496 -0.382 -1.376", "F -0.704 -1.019 -2.880", "Si -2.444 -0.925 -0.178", "Si 0.158 1.850 -1.720", "O 0.773 0.169 2.060", "O -0.106 0.690 1.015", "O 0.713 -2.446 1.950", "O 3.136 0.718 1.074", "H -3.415 -1.628 -1.060", "H -2.122 -1.800 0.975", "H -3.074 0.330 0.307", "H 0.081 2.181 -3.170", "H -0.749 2.764 -0.984", "H 1.557 2.050 -1.267", "H -0.749 1.230 1.503", "H 0.710 -1.433 1.978", "H 0.772 -2.649 1.006", "H 2.968 1.060 0.184", "H 2.217 0.510 1.447"], "saddle 1": ["F -0.554 -0.311 1.984", "Si 0.665 -0.407 0.906", "F 1.200 1.102 0.583", "Si 0.269 -1.677 -1.013", "Si 2.423 -1.273 2.237", "O -2.513 0.147 -0.316", "O -1.147 0.598 -0.545", "O -1.136 1.405 -3.048", "O -1.322 3.002 0.564", "H -1.150 -2.101 -1.136", "H 0.708 -0.927 -2.214", "H 1.077 -2.934 -0.969", "H 2.077 -2.638 2.721", "H 2.718 -0.422 3.423", "H 3.668 -1.382 1.426", "H -2.506 -0.761 -0.669", "H -1.141 1.101 -2.086", "H -1.621 2.242 -3.044", "H -0.490 3.147 1.037", "H -1.223 2.089 0.157"], "intermediate 1": ["F -1.707 -0.131 0.099", "Si -0.404 -0.769 -0.722", "F -1.423 -2.093 -1.253", "Si 0.967 -2.388 0.332", "Si -0.188 0.023 -2.933", "O 0.377 1.830 -0.467", "O 0.705 0.475 -0.020", "O 0.732 0.798 2.708", "O -0.964 2.751 1.760", "H 2.125 -1.882 1.119", "H 1.518 -3.312 -0.701", "H 0.147 -3.227 1.254", "H 1.076 0.768 -3.191", "H -0.223 -1.102 -3.913", "H -1.314 0.928 -3.310", "H 0.793 0.580 1.745", "H 0.340 0.013 3.118", "H -0.478 2.081 2.296", "H -0.185 2.173 0.275", "H -1.894 2.484 1.805"], "saddle 2": ["F 2.525 -1.339 0.349", "Si 1.028 -0.626 0.276", "F 1.736 0.819 -0.319", "Si -0.172 -1.121 -1.693", "Si 0.016 -2.382 1.681", "O 0.329 0.153 1.613", "O 0.288 1.762 1.694", "O 0.181 2.653 -1.921", "O -1.830 2.240 0.005", "H -1.533 -0.524 -1.594", "H 0.458 -0.625 -2.948", "H -0.349 -2.594 -1.821", "H 0.392 -3.716 1.112", "H 0.437 -2.421 3.111", "H -1.476 -2.344 1.665", "H 1.048 1.982 1.121", "H 0.862 2.102 -1.497", "H -0.590 2.553 -1.319", "H -1.129 2.054 0.677", "H -2.220 1.374 -0.192"], "the products' complex": ["F -0.120 1.000 1.783", "Si -0.595 -0.183 0.552", "F -1.050 -1.359 -0.608", "Si -2.776 0.028 1.400", "Si 0.470 2.418 -0.613", "O -0.058 0.853 -0.665", "O 2.032 -2.634 -0.719", "O 0.555 -1.265 1.155", "O 1.412 -0.649 -2.626", "H -2.820 -0.319 2.851", "H -3.806 -0.812 0.726", "H -3.239 1.442 1.296", "H 0.684 2.829 -2.022", "H -0.541 3.315 -0.003", "H 1.755 2.549 0.114", "H 1.704 -1.382 -2.040", "H 1.074 -0.904 1.889", "H 1.533 -2.179 0.002", "H 2.957 -2.624 -0.429", "H 0.829 -0.124 -2.043"], "held point 1": ["F -1.336 -0.452 1.212", "Si -1.313 0.556 -0.074", "F -1.474 -0.438 -1.351", "Si -3.278 1.851 0.055", "Si 0.742 1.705 -0.196", "O 1.298 -1.600 0.123", "O 0.570 -2.607 0.901", "O 3.217 -0.826 1.679", "O 1.053 -2.309 -2.355", "H -4.468 0.971 0.178", "H -3.187 2.742 1.240", "H -3.388 2.677 -1.174", "H 0.433 3.120 -0.535", "H 1.612 1.131 -1.249", "H 1.411 1.664 1.127", "H -0.209 -2.107 1.200", "H 2.453 -1.118 1.070", "H 2.923 0.015 2.056", "H 1.779 -2.924 -2.532", "H 1.162 -2.048 -1.376"], "intermediate 2": ["F -2.388 0.535 -2.581", "Si -1.101 0.064 -1.647", "F 0.090 0.857 -2.467", "Si -0.878 -2.240 -2.106", "Si -1.454 0.938 0.529", "O 0.763 -0.637 -0.066", "O -0.161 -0.455 1.042", "O 2.623 1.248 0.586", "O 1.445 0.515 2.968", "H 0.486 -2.547 -2.614", "H -1.106 -3.031 -0.868", "H -1.858 -2.708 -3.127", "H -2.236 0.330 1.656", "H -2.584 1.907 0.091", "H -0.478 2.009 0.901", "H 1.446 0.076 0.069", "H 2.335 2.144 0.353", "H 2.351 1.129 1.527", "H 1.901 -0.214 3.414", "H 0.803 0.080 2.339"], "saddle 3": ["F -0.412 -0.094 -2.401", "Si -1.479 -0.251 -1.158", "F -2.787 -0.838 -1.978", "Si -0.739 -2.094 0.116", "Si -1.852 1.850 -0.231", "O 0.106 1.279 0.363", "O 0.066 0.541 1.623", "O 2.745 -0.326 1.684", "O 2.382 0.673 -0.848", "H -1.461 -2.191 1.409", "H 0.724 -2.067 0.355", "H -1.047 -3.331 -0.659", "H -3.246 2.208 -0.761", "H -2.136 1.936 1.226", "H -1.081 2.953 -0.872", "H 0.991 0.208 1.705", "H 2.755 -1.295 1.685", "H 2.790 -0.074 0.729", "H 1.485 0.909 -0.464", "H 2.196 0.004 -1.523"], "intermediate 3": ["F -1.740 -1.326 1.387", "Si -1.283 0.215 0.982", "F -2.850 0.834 1.310", "Si -0.277 1.522 2.652", "Si -1.343 0.822 -1.287", "O 0.503 -0.618 0.693", "O 1.294 0.441 0.064", "O 0.739 -2.587 -1.062", "O 2.347 -0.633 -2.069", "H 1.046 1.030 3.116", "H -0.104 2.921 2.169", "H -1.169 1.598 3.845", "H -0.577 -0.065 -2.199", "H -0.879 2.223 -1.485", "H -2.760 0.795 -1.762", "H 1.943 -0.217 -2.845", "H 1.385 -2.055 -1.593", "H 0.539 -1.407 0.063", "H 1.246 -3.336 -0.713", "H 1.940 -0.158 -1.267"], "intermediate 4": ["F 2.617 0.341 -0.256", "Si 0.873 0.597 -0.157", "F -0.891 0.864 -0.003", "Si 1.018 2.794 -0.998", "Si 0.581 -1.281 -1.552", "O -0.804 -1.174 2.894", "O -1.014 -2.272 1.980", "O 0.918 0.359 1.531", "O -2.801 -0.972 0.429", "H 2.405 3.277 -1.259", "H 0.383 3.772 -0.067", "H 0.277 2.905 -2.290", "H 1.270 -1.063 -2.858", "H -0.831 -1.635 -1.868", "H 1.210 -2.492 -0.947", "H -2.984 -1.416 -0.413", "H 1.812 0.161 1.850", "H -0.160 -0.596 2.397", "H -1.725 -1.909 1.383", "H -2.156 -0.262 0.205"], "saddle 4": ["F -1.610 0.398 -2.433", "Si -0.623 0.890 -1.124", "F -0.612 2.464 -1.629", "Si 1.242 -0.325 -1.866", "Si -2.228 0.392 0.511", "O 0.660 -2.271 1.519", "O -0.277 -2.077 0.411", "O 0.497 1.665 0.447", "O 1.454 -0.025 2.039", "H 1.888 0.441 -2.973", "H 2.277 -0.558 -0.828", "H 0.834 -1.639 -2.433", "H -1.674 0.150 1.865", "H -3.075 -0.764 0.117", "H -3.136 1.575 0.615", "H 0.075 -2.673 -0.270", "H 1.206 2.277 0.192", "H 0.910 0.970 1.121", "H 1.072 -1.066 1.792", "H 1.121 0.176 2.926"], "held point 2": ["F 0.718 -2.156 -1.620", "Si -0.122 -0.786 -1.915", "F -0.433 -0.987 -3.520", "Si -2.220 -0.869 -0.858", "Si 1.295 1.081 -1.768", "O 0.240 0.377 1.652", "O 0.423 -0.680 0.660", "O -1.609 -0.618 3.193", "O 2.586 1.474 2.018", "H -3.302 -0.883 -1.879", "H -2.324 -2.101 -0.036", "H -2.402 0.324 0.004", "H 1.504 1.678 -3.115", "H 0.683 2.108 -0.891", "H 2.612 0.671 -1.219", "H 1.297 -1.050 0.867", "H -0.897 -0.223 2.587", "H -2.435 -0.527 2.696", "H 1.673 1.067 1.852", "H 2.714 2.103 1.293"], "saddle 5": ["F -2.612 -1.869 0.670", "Si -1.480 -0.766 0.057", "F -2.253 0.538 0.727", "Si -1.962 -1.036 -2.230", "Si 0.443 -1.610 1.122", "O 1.110 -0.056 -0.689", "O -0.147 0.683 -0.634", "O 2.883 1.449 0.526", "O 0.478 2.580 1.127", "H -2.642 0.185 -2.749", "H -2.858 -2.195 -2.497", "H -0.722 -1.230 -3.027", "H 1.229 -0.635 1.921", "H -0.098 -2.539 2.184", "H 1.317 -2.520 0.332", "H 0.008 1.428 0.025", "H 2.243 0.824 0.050", "H 3.234 0.934 1.268", "H 0.390 3.480 0.776", "H 1.439 2.356 1.043"], "saddle 6": ["F 0.225 1.018 -1.926", "Si 0.135 1.574 -0.385", "F 1.216 2.816 -0.489", "Si -1.954 2.585 -0.013", "Si 1.133 0.118 1.167", "O 0.962 -1.757 -1.847", "O 0.400 -1.722 -0.495", "O 1.619 -3.715 0.694", "O -1.824 -0.415 -0.557", "H -2.821 2.446 -1.210", "H -2.611 1.957 1.160", "H -1.780 4.036 0.274", "H 2.440 -0.418 0.719", "H 1.494 1.102 2.249", "H 0.236 -0.844 1.845", "H 1.160 -2.938 0.240", "H 2.454 -3.350 1.021", "H 0.822 -0.844 -2.156", "H -2.296 -0.623 0.263", "H -1.011 -1.025 -0.552"]}, "run_times": ["search by a learned potential (OrbMol-v2) plus a model of solvation, 5 runs (9 to 20 atoms): 17 to 1,336 s each on 16 vCPUs (AMD EPYC, Intel Xeon).", "convergence of saddles, with the descents to their ends, by B3LYP-D4 in C-PCM water, in PySCF, 9 runs (20 atoms): 217 to 819 s each on 8 vCPUs (AMD EPYC, Intel Xeon).", "relaxation of the lowest candidates by B3LYP-D4 in C-PCM water, in PySCF, 8 runs (20 atoms): 30 to 601 s each on 8 vCPUs (AMD EPYC, Intel Xeon).", "vibrations by B3LYP-D4 in C-PCM water, in PySCF, 14 runs (20 atoms): 314 to 590 s each on 16 vCPUs (AMD EPYC, Intel Xeon).", "def2-TZVPD single points in PySCF, in four functionals in SMD water, and in ωB97M-V also in C-PCM and a vacuum, 21 runs (3 to 20 atoms): 18 to 726 s each on 4 vCPUs (AMD EPYC, Intel Xeon).", "relaxation of the lowest candidates by B3LYP-D4 in C-PCM water, in PySCF, 9 runs (3 to 12 atoms): 16 to 227 s each on 4 vCPUs (AMD EPYC).", "vibrations by B3LYP-D4 in C-PCM water, in PySCF, 6 runs (3 to 12 atoms): 7 to 282 s each on 4 vCPUs (AMD EPYC).", "search by a learned potential (OrbMol-v2) plus a model of solvation, 2 runs (3 to 4 atoms): 10 to 60 s each on 4 vCPUs (AMD EPYC)."]}